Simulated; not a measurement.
{"material": "amorphous B₅₈Si₃₅Al₇ oxide", "family": "silicate glasses and oxynitrides", "design": {"base": "B", "second": "Si", "second_percent": 35, "third": "Al", "third_percent": 7, "fourth": null, "fourth_percent": 0, "nitrogen": 0}, "nominal_atomic_percent": {"Al": 2.62, "B": 21.68, "O": 62.62, "Si": 13.08}, "method": "One cell of this glass, which learned potentials quenched from the melt and DFT then relaxed. One cell's values scatter about the glass's. Springs kept the hot anions from pairing. So fast a quench leaves more disorder than a real glass has, and the composition may really crystallise or unmix. VASP then calculated the cells in r²SCAN+rVV10 at one k-point, without spin. A cell counts as relaxed if no force is over 0.15 eV/Å. A learned potential proposes how the ions follow a strain or a field, and directions in which it slides are pinned. That can leave one cell's modulus a fifth too high. The moduli are Voigt's averages, an upper bound. Neighbours are counted within 1.32 times the cation's usual distance to its three nearest anions, and their means are over the cations. The mean bond length averages each kind of bond's median. The formation energy is from the elements' crystals and molecules, whose runs had their own cutoff and k-meshes, with no correction. The electrons' responses are plain r²SCAN's. The spectrum is of independent electrons on a finer mesh, with the empty bands raised by HSE06's shift. Tauc's line is fitted where α is 30,000 to 200,000 per cm, and no gap is given where it ends well below the cells' lowest transitions. The index is at 633 nm, from ε∞ in a finite field, with that spectrum's dispersion.", "check_against_measurements": {"summary": "Against measurements on dense films and bulk glasses of oxides and oxynitrides, this method's mean error, and its root-mean-square error in a change, were: density 1% low and 5% (45 cases); Young's modulus 18% low and 21% (29 cases); index 1% high and 3% (34 cases); dielectric constant κ 3% low and 37% (76 cases); Tauc gap 13% low and 23% (31 cases, and 1 with no value). Over amorphous materials of all sorts, they were 1% high and 2% for 50 bond lengths, and 1% high and 13% for 53 coordination numbers. No formation energy or thermal conductivity was compared.", "properties": {"density": {"bar": "met", "least_change_taken_as_resolved": "12%"}, "Young's modulus": {"bar": "missed, with an error in a change of 21% (23% among films), against a bar of 11% and 64% for predicting no change", "least_change_taken_as_resolved": "26%"}, "refractive index": {"bar": "missed, with an error in a change of 4.1% among films, against a bar of 3.5% and 19% for predicting no change", "least_change_taken_as_resolved": "7%"}, "dielectric constant κ": {"bar": "missed, with an error in a change of 37% (45% among films), against a bar of 15% and 90% for predicting no change", "least_change_taken_as_resolved": "57%"}, "Tauc gap": {"bar": "missed, with an error in a change of 23%, against a bar of 9% and 39% for predicting no change", "least_change_taken_as_resolved": "26%"}, "mean bond length": {"bar": "missed, with an error in a change of 2.7% among films, against a bar of 2% and 22% for predicting no change", "least_change_taken_as_resolved": "4%"}, "mean coordination number": {"bar": "missed, with an error in a change of 13% (15% among films), against a bar of 10% and 69% for predicting no change", "least_change_taken_as_resolved": "17%"}}}, "atoms_in_the_cell": {"Al": 3, "B": 21, "O": 62, "Si": 13}, "density_g_per_cm3": 2.006, "youngs_modulus_gpa": 34.476, "mean_coordination": 3.432, "mean_bond_length_angstrom": 1.502, "formation_energy_ev_per_atom": -2.733, "bulk_modulus_gpa": 17.525, "shear_modulus_gpa": 14.707, "failures": [], "structure_from_the_learned_potential": {"cubic_cell_side_angstrom": 11.196, "positions_angstrom": {"Al": [[3.716, 2.869, 5.582], [0.297, 4.687, 9.325], [11.11, 10.162, 7.964]], "B": [[6.73, 7.85, 7.846], [2.605, 5.148, 4.473], [10.921, 10.396, 1.851], [4.812, 9.156, 8.337], [2.516, 0.945, 5.402], [3.455, 0.91, 2.997], [2.159, 9.794, 6.191], [7.786, 1.237, 1.901], [5.79, 8.693, 3.838], [9.574, 3.428, 8.074], [5.746, 9.268, 6.175], [0.62, 5.644, 0.878], [3.256, 5.595, 0.602], [8.237, 8.402, 4.155], [2.414, 9.007, 8.534], [2.059, 7.266, 5.604], [7.209, 0.944, 8.389], [6.562, 8.811, 0.295], [10.453, 9.778, 10.72], [8.92, 7.876, 10.963], [9.452, 5.417, 0.231]], "O": [[8.35, 4.894, 3.391], [7.946, 0.479, 7.342], [6.957, 0.076, 9.425], [0.954, 9.773, 1.819], [6.0, 10.059, 0.353], [10.585, 5.361, 4.643], [3.761, 1.742, 1.965], [1.978, 4.437, 9.167], [8.149, 2.43, 2.448], [3.85, 6.295, 1.601], [5.837, 8.361, 8.771], [11.005, 10.378, 9.671], [6.254, 4.673, 7.538], [4.377, 3.364, 8.788], [1.269, 6.72, 6.546], [2.4, 1.914, 6.29], [5.174, 2.557, 6.398], [2.093, 10.864, 5.38], [10.945, 6.115, 8.549], [10.729, 8.56, 7.431], [9.09, 0.969, 4.961], [3.16, 10.798, 2.826], [10.134, 8.417, 10.694], [3.652, 9.217, 9.048], [5.81, 7.766, 0.73], [8.875, 4.368, 0.842], [8.229, 5.489, 5.971], [7.846, 8.711, 11.049], [7.868, 0.128, 2.691], [10.556, 0.249, 7.011], [7.017, 8.192, 3.558], [1.853, 9.965, 7.587], [10.631, 3.26, 8.877], [1.685, 7.935, 8.831], [2.602, 0.037, 0.327], [6.742, 2.223, 8.478], [3.269, 8.775, 1.062], [2.811, 2.569, 10.796], [4.879, 9.788, 7.115], [9.054, 7.345, 4.313], [5.55, 9.568, 4.879], [10.865, 5.281, 11.084], [10.532, 3.551, 2.75], [3.97, 4.895, 10.893], [7.339, 1.183, 0.626], [10.458, 10.918, 3.029], [8.763, 6.529, 11.164], [2.498, 6.524, 4.557], [3.587, 4.493, 5.086], [8.725, 4.481, 8.368], [10.19, 10.465, 0.709], [3.374, 1.435, 4.301], [6.697, 8.345, 6.556], [2.46, 8.592, 5.665], [1.695, 4.417, 3.721], [8.676, 9.636, 4.502], [7.554, 6.835, 8.168], [4.727, 8.295, 3.112], [1.882, 5.605, 0.466], [9.324, 2.66, 6.959], [0.17, 5.914, 2.13], [4.944, 1.109, 10.834]], "Si": [[0.183, 4.807, 3.355], [3.532, 1.366, 0.361], [0.46, 7.323, 7.842], [9.004, 5.762, 4.606], [4.442, 7.793, 1.608], [8.957, 3.795, 2.36], [5.637, 3.194, 7.787], [9.272, 1.088, 6.578], [7.711, 5.357, 7.492], [3.267, 3.824, 9.848], [2.491, 10.111, 1.496], [9.03, 11.045, 3.808], [6.339, 0.309, 10.903]]}}, "structure_relaxed_by_dft": {"cubic_cell_side_angstrom": 11.129, "positions_angstrom": {"Al": [[3.822, 2.862, 5.431], [0.31, 4.727, 9.269], [11.03, 10.176, 7.873]], "B": [[6.675, 7.851, 7.841], [2.637, 5.11, 4.437], [10.875, 10.344, 1.863], [4.765, 9.186, 8.302], [2.543, 0.996, 5.317], [3.435, 0.906, 2.887], [2.133, 9.787, 6.092], [7.675, 1.241, 1.886], [5.783, 8.638, 3.798], [9.521, 3.449, 8.073], [5.695, 9.239, 6.129], [0.652, 5.446, 0.966], [3.294, 5.337, 0.69], [8.232, 8.387, 4.168], [2.367, 9.026, 8.478], [2.035, 7.258, 5.536], [7.165, 0.92, 8.339], [6.499, 8.717, 0.261], [10.401, 9.766, 10.638], [8.881, 7.842, 10.882], [9.447, 5.394, 0.256]], "O": [[8.293, 4.887, 3.43], [7.915, 0.483, 7.288], [6.917, 0.031, 9.36], [0.949, 9.667, 1.86], [5.913, 9.958, 0.343], [10.517, 5.291, 4.723], [3.635, 1.736, 1.824], [2.0, 4.556, 9.117], [7.991, 2.45, 2.432], [3.872, 6.131, 1.629], [5.787, 8.393, 8.755], [10.917, 10.386, 9.578], [6.2, 4.667, 7.577], [4.28, 3.292, 8.623], [1.247, 6.739, 6.498], [2.481, 1.977, 6.196], [5.264, 2.548, 6.28], [2.076, 10.865, 5.288], [10.838, 6.13, 8.488], [10.623, 8.577, 7.354], [8.995, 1.058, 4.904], [3.204, 10.706, 2.746], [10.088, 8.401, 10.612], [3.599, 9.247, 9.006], [5.767, 7.652, 0.686], [8.902, 4.347, 0.896], [8.165, 5.472, 6.017], [7.791, 8.659, 10.955], [7.835, 0.124, 2.656], [10.521, 0.34, 6.908], [7.032, 8.184, 3.524], [1.825, 9.956, 7.491], [10.613, 3.276, 8.831], [1.628, 7.961, 8.787], [2.528, 11.057, 0.264], [6.681, 2.191, 8.455], [3.225, 8.603, 1.06], [2.665, 2.446, 10.553], [4.832, 9.788, 7.061], [9.032, 7.32, 4.373], [5.51, 9.523, 4.827], [10.862, 5.266, 11.028], [10.423, 3.438, 2.866], [3.996, 4.676, 10.869], [7.191, 1.179, 0.624], [10.422, 10.901, 3.03], [8.746, 6.497, 11.125], [2.478, 6.48, 4.515], [3.705, 4.494, 4.949], [8.663, 4.482, 8.428], [10.167, 10.439, 0.708], [3.409, 1.452, 4.186], [6.626, 8.3, 6.53], [2.426, 8.588, 5.558], [1.681, 4.32, 3.797], [8.671, 9.622, 4.516], [7.495, 6.842, 8.199], [4.735, 8.17, 3.089], [1.922, 5.184, 0.688], [9.228, 2.712, 6.944], [0.133, 5.768, 2.183], [4.837, 1.037, 10.667]], "Si": [[0.164, 4.694, 3.444], [3.412, 1.291, 0.236], [0.419, 7.34, 7.779], [8.951, 5.739, 4.66], [4.423, 7.643, 1.601], [8.875, 3.764, 2.41], [5.611, 3.163, 7.716], [9.206, 1.151, 6.516], [7.653, 5.358, 7.541], [3.219, 3.753, 9.73], [2.478, 9.965, 1.47], [8.988, 11.024, 3.791], [6.246, 0.272, 10.814]]}}, "run_times": ["melt and quench on the learned potential PET-MAD-S 1.6 (with VASP's single points, to correct its pressure), 6 runs (99 atoms): 4,042 to 4,708 s each on 4 vCPUs (AMD EPYC).", "r²SCAN+rVV10 relaxation in VASP, 6 runs (99 atoms): 222 to 1,326 s each on 16 vCPUs (AMD EPYC, Intel Xeon).", "r²SCAN response to a field in VASP, 4 runs (99 atoms): 1,326 to 1,464 s each on 16 vCPUs (AMD EPYC).", "r²SCAN+rVV10 force constants in VASP, 4 runs (99 atoms): 348 to 759 s each on 16 vCPUs (AMD EPYC, Intel Xeon).", "r²SCAN+rVV10 elastic constants in VASP, 6 runs (99 atoms): 585 to 1,079 s each on 16 vCPUs (AMD EPYC, Intel Xeon).", "HSE06 levels in VASP, 4 runs (99 atoms): 91 to 177 s each on 16 vCPUs (AMD EPYC, Intel Xeon).", "r²SCAN optical spectrum in VASP, 4 runs (99 atoms): 394 to 546 s each on 16 vCPUs (AMD EPYC).", "r²SCAN response to a field in VASP (again, by damped steps, as the Born charges had missed their sum rule) (99 atoms): 2,325 s on 16 vCPUs (AMD EPYC)."]}